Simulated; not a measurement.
{"formula": "Sr2ZnSbAs", "space_group": "Cmc2_1", "property": "refractive index and optical absorption", "method": {"name": "r²SCAN+rVV10 by independent particles, moved to HSE06's gap, without excitons, local fields, phonons or spin–orbit coupling", "program": "dft", "known_error": "In our tests on 54 crystals with direct gaps over 1.2 eV, it missed the refractive index measured below the gap by 3% on average, while Abbe numbers were about a quarter too high, and absorption near the edge was often only half the measured."}, "notes": ["If p, d or f levels of Sb form a band edge, spin–orbit coupling mixes them, which can brighten a weak or forbidden transition, though not one that parity forbids, and can shrink the spread between polarisations.", "Coordinates of k are in the reciprocal axes of the conventional cell."], "caution": "Some of these results are doubtful; see the notes after them.", "values": {"refractive_index_at_long_wavelengths": 2.99, "electronic_permittivity": 8.96, "refractive_index_at_589_nm": 3.86, "refractive_index_at_589_nm_by_polarisation": {"along a": 4.18, "along b": 3.66, "along c": 3.74}, "birefringence_at_long_wavelengths": 0.236, "birefringence_at_589_nm": 0.522, "abbe_number": null, "onset_of_direct_absorption_at_1_per_μm_eV": 1.83, "onset_above_band_gap_eV": 1.13, "onset_of_direct_absorption_at_10_per_μm_eV": 2.15, "direct_absorption_at_589_nm_per_μm": 9.3, "efficiency_of_an_ideal_solar_cell_0.5_μm_thick_by_direct_absorption_percent": 7.5}, "structure": {"cell": {"a": 4.413, "b": 18.489, "c": 7.269}, "sites": [["Sr", "4a", 0, 0.0122, 0], ["Sr", "4a", 0, 0.1946, 0.2498], ["Zn", "4a", 0, 0.3747, 0.0809], ["Sb", "4a", 0, 0.1657, 0.7495], ["As", "4a", 0, 0.4281, 0.7752]], "relaxed_in": "r²SCAN+rVV10", "starting_structure": "a calculated one from the Open Quantum Materials Database"}, "ground_state": {"method": "r²SCAN+rVV10", "program": "dft", "energy_above_hull_meV_per_atom": 2, "magnetic_order": "none"}, "notes_on_the_results": {"notes": ["Every transition is moved up by 0.30 eV, which makes the least direct gap 1.37 eV, as in HSE06. The band gap in HSE06 is 0.71 eV, and without phonons nothing is absorbed between the two.", "The transition across r²SCAN+rVV10's least direct gap, at a point near k = (0, 0.19, 0), is weak: its Kane energy 2|p|²/m is 0.07 eV, as a mean over polarisations (0.20 along a, 0.00 along b and 0.00 along c). The first transition at that point whose mean Kane energy is 1 eV or more lies 0.43 eV higher.", "Direct absorption that is under 1 per μm, but can still matter in a thick piece, begins at the least direct gap of 1.37 eV.", "Some polarisation reaches 1 per μm at 1.81 eV, and at 1.98 eV all of them do, a spread of 0.18 eV. By axis, it is first reached at 1.88 eV along a, 1.98 eV along b and 1.81 eV along c.", "Up to 8 eV, the mean ε₂, smoothed by 0.1 eV, has peaks of 15 at 3.1 eV and 12 at 4.0 eV.", "Light of 589 nm lies above the direct gap, so the index there is the real part of a complex one, which we haven't tested and which can change fast with the wavelength. The mean index rises by 0.3628 from 656 to 486 nm, for an Abbe number of 7.9, which doesn't count, since the crystal absorbs at or near those wavelengths.", "Sunlight (AM1.5G) offers 60.4 mA/cm² above the band gap of 0.71 eV, of which a film 500 nm thick on a mirror, with no reflection at its front, absorbs 20.4 by direct transitions. With only the radiative loss of a perfect absorber with that gap, a film's efficiency would be 7.5%. With so indirect a gap a real film also absorbs with a phonon's help, as silicon does, and could be far more efficient.", "Spin–orbit coupling, which is left out, narrows the least direct gap by 0.06 eV, and may move the onsets by as much.", "The onsets share the error of HSE06's gap. In our tests on 27 semiconductors to which it gave under 1 eV, HSE06 missed the measured gap by 0.2 eV on average.", "The remaining notes are on the crystal's structure and ground state.", "The crystal's relaxation moved far from the starting structure.", "In r²SCAN+rVV10, a gap as narrow as this crystal's is often half the real one, or less."]}, "run_times": {"this_property": ["HSE06 single point with band energies (10 atoms, 48 k-points, bands at 3 k-points): 26 s on 16 vCPUs (AMD EPYC).", "r²SCAN+rVV10 single point with independent-particle optics (10 atoms, 135 k-points, 135 bands, k·p interpolation between the k-points): 98 s on 4 vCPUs (AMD EPYC).", "r²SCAN+rVV10 single point with independent-particle optics (10 atoms, 135 k-points, 1 k-point for the optics, 37 empty bands): 55 s on 4 vCPUs (AMD EPYC).", "Together these used 17 vCPU-minutes."]}}